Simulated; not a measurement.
{"material": "β-Al₁.₂₅In₀.₅Ga₀.₂₅O₃/β-Ga₂O₃ on β-Al₁.₂₅In₀.₅Ga₀.₂₅O₃(−201)", "family": "junctions of β-Ga₂O₃'s alloys", "design": {"substrate": "beta-Al1.25In0.5Ga0.25O3", "face": "-201", "first": "beta-Al1.25In0.5Ga0.25O3", "second": "beta-Ga2O3"}, "junction": "β-Al₁.₂₅In₀.₅Ga₀.₂₅O₃/β-Ga₂O₃ on β-Al₁.₂₅In₀.₅Ga₀.₂₅O₃(−201)", "structure": "β-gallia", "substrate": "β-Al₁.₂₅In₀.₅Ga₀.₂₅O₃", "face": "(−201)", "method": {"program": "dft", "version": "0.2.0 for most permittivities and relaxations of superlattices", "settings": "PAW at 520 eV. Each layer is relaxed in r²SCAN as a strained bulk crystal. Its band edges are those of a dielectric-dependent hybrid, which is PBE0 with its share of exact exchange set once to the inverse of the layer's electronic permittivity in r²SCAN. r²SCAN adds the shifts from a finer k-mesh and from spin–orbit coupling. The potentials at the atoms of an r²SCAN superlattice line up the two layers, whose middles are held while the interfaces relax, and the barriers are the mean of its two interfaces'."}, "check_against_measurements": {"summary": "The barrier for electrons was compared with 10 measured junctions of β-(Al,Ga)₂O₃ on β-Ga₂O₃ (Bhuiyan et al., 2020, 2021 and 2023; Wakabayashi et al., 2018), each a valence offset from photoemission plus measured gaps, with up to 52% Al, which was rounded to eighths. Its mean error was 0.07 eV in a value and 0.12 eV in a change between two junctions, but nine of the ten come from one laboratory and are uncertain by 0.15 to 0.2 eV, and four are on (100), which isn't offered here since its calculated value depends by up to 0.2 eV on where the alloy's cell is cut. The barrier for holes, on which the type of alignment rests, failed its check, and the face's effect, alloys with In or more Al, other substrates and the gaps are unchecked.", "properties": {"barrier for electrons": {"bar": "met", "least_change_taken_as_resolved": "0.2 eV"}}, "failed": {"barrier for holes": "an error in a change of 0.133 eV, against a bar of 0.06 and 0.125 for predicting no change"}}, "warnings": "An alloy is one small ordered cell, the interfaces are undoped, and the atoms don't vibrate. Whether a layer could be grown, or would relax its strain, separate or take another structure, is untested.", "definitions": "The barrier for electrons is the second layer's conduction edge less the first's, and that for holes is the first's valence edge less the second's. Of the four methods, the last is the result, and the only one that the check against measurements speaks of. The substrate only sets the lattice in the plane. Strain is positive under tension, against a lattice that in an alloy is interpolated linearly between calculated ones.", "barriers_from_the_first_layer_into_the_second_eV": {"r²SCAN": {"electrons": -0.662, "holes": 0.339}, "HSE06": {"electrons": -0.56, "holes": 0.312}, "dielectric-dependent hybrid": {"electrons": -0.687, "holes": 0.055}, "that hybrid with spin–orbit coupling": {"electrons": -0.687, "holes": 0.054}}, "calculated_alignment": "between straddling and staggered, as one barrier is under 0.1 eV", "layers": [{"material": "β-Al₁.₂₅In₀.₅Ga₀.₂₅O₃", "is_an_ordered_model_of_an_alloy": true, "strains_along_the_cell_vectors_in_the_plane_percent": [0.0, 0.0], "principal_strains_in_the_plane_percent": [-0.0, 0.0], "strain_along_the_growth_percent": 0.26, "mean_bonds_A": {"In–O": 2.137, "Al–O": 1.973, "Al–O in tetrahedra": 1.783, "Ga–O in tetrahedra": 1.824}, "electronic_permittivity_r2scan": 3.32, "share_of_exact_exchange": 0.301, "orbitals_of_the_edges_r2scan": {"valence": {"O 2p": 0.969, "Al 3p": 0.019}, "conduction": {"O 2s": 0.272, "O 2p": 0.116, "In 5s": 0.269, "In 5p": 0.021, "Al 3s": 0.171, "Al 3p": 0.009, "Ga 4s": 0.141}}, "gap_eV": {"r²SCAN": 3.268, "HSE06": 4.34, "dielectric-dependent hybrid": 5.588, "that hybrid with spin–orbit coupling": 5.589}, "structure_before_relaxing_A": {"symbols": ["O", "O", "O", "O", "O", "O", "O", "O", "O", "O", "O", "O", "In", "Al", "In", "Al", "Al", "Al", "Al", "Ga"], "cell": [[14.910985, 0.0, 0.0], [0.0, 3.052, 0.0], [3.428027, 0.0, 4.673569]], "positions": [[3.323482, 0.0, 1.014165], [10.778975, 1.526, 1.014165], [13.204838, 0.0, 1.028185], [5.749346, 1.526, 1.028185], [8.304276, 0.0, 1.238496], [15.759768, 1.526, 1.238496], [10.034736, 0.0, 3.435073], [2.579244, 1.526, 3.435073], [5.134173, 0.0, 3.645384], [12.589666, 1.526, 3.645384], [15.015529, 0.0, 3.659405], [7.560037, 1.526, 3.659405], [5.090303, 0.0, 0.028041], [12.545796, 1.526, 0.028041], [13.248709, 0.0, 4.645528], [5.793216, 1.526, 4.645528], [14.888787, 0.0, 1.799324], [7.433294, 1.526, 1.799324], [3.450225, 0.0, 2.874245], [10.905718, 1.526, 2.874245]]}, "structure_after_relaxing_A": {"symbols": ["O", "O", "O", "O", "O", "O", "O", "O", "O", "O", "O", "O", "In", "Al", "In", "Al", "Al", "Al", "Al", "Ga"], "cell": [[14.910985, 0.0, 0.0], [0.0, 3.052, 0.0], [3.456856, 0.0, 4.685647]], "positions": [[3.126755, 0.0, 1.108468], [11.070733, 1.526, 1.001926], [13.401462, -0.0, 0.90002], [5.794577, 1.526, 1.159229], [8.168546, 0.0, 1.376887], [15.710228, 1.526, 1.257693], [10.119675, -0.0, 3.342944], [2.660441, 1.526, 3.415926], [4.964763, 0.0, 3.773233], [12.658257, 1.526, 3.522263], [15.244, -0.0, 3.572921], [7.301443, 1.526, 3.64261], [4.990785, -0.0, 0.010569], [12.734263, 1.526, -0.047957], [13.363039, 0.0, 4.719857], [5.632019, 1.526, 4.708477], [14.962989, -0.0, 1.774624], [7.370699, 1.526, 1.864458], [3.399524, 0.0, 2.909567], [11.004213, 1.526, 2.842759]]}}, {"material": "β-Ga₂O₃", "is_an_ordered_model_of_an_alloy": false, "strains_along_the_cell_vectors_in_the_plane_percent": [1.18, 0.43], "principal_strains_in_the_plane_percent": [0.43, 1.18], "strain_along_the_growth_percent": -0.67, "mean_bonds_A": {"Ga–O": 2.005, "Ga–O in tetrahedra": 1.848}, "electronic_permittivity_r2scan": 3.79, "share_of_exact_exchange": 0.264, "orbitals_of_the_edges_r2scan": {"valence": {"O 2p": 0.985, "Ga 3d": 0.011}, "conduction": {"O 2s": 0.316, "O 2p": 0.009, "Ga 4s": 0.664, "Ga 4p": 0.01}}, "gap_eV": {"r²SCAN": 2.945, "HSE06": 4.092, "dielectric-dependent hybrid": 4.956, "that hybrid with spin–orbit coupling": 4.957}, "structure_before_relaxing_A": {"symbols": ["O", "O", "O", "O", "O", "O", "O", "O", "O", "O", "O", "O", "Ga", "Ga", "Ga", "Ga", "Ga", "Ga", "Ga", "Ga"], "cell": [[14.910985, 0.0, 0.0], [0.0, 3.052, 0.0], [3.410191, 0.0, 4.668214]], "positions": [[3.319612, 0.0, 1.013003], [10.775104, 1.526, 1.013003], [13.200914, 0.0, 1.027007], [5.745422, 1.526, 1.027007], [8.299549, 0.0, 1.237077], [15.755041, 1.526, 1.237077], [10.021626, 0.0, 3.431138], [2.566134, 1.526, 3.431138], [5.120261, 0.0, 3.641207], [12.575754, 1.526, 3.641207], [15.001564, 0.0, 3.655212], [7.546071, 1.526, 3.655212], [5.090196, 0.0, 0.028009], [12.545688, 1.526, 0.028009], [13.230979, 0.0, 4.640205], [5.775487, 1.526, 4.640205], [14.88192, 0.0, 1.797263], [7.426427, 1.526, 1.797263], [3.439256, 0.0, 2.870952], [10.894748, 1.526, 2.870952]]}, "structure_after_relaxing_A": {"symbols": ["O", "O", "O", "O", "O", "O", "O", "O", "O", "O", "O", "O", "Ga", "Ga", "Ga", "Ga", "Ga", "Ga", "Ga", "Ga"], "cell": [[14.910985, 0.0, 0.0], [0.0, 3.052, 0.0], [3.447884, 0.0, 4.659259]], "positions": [[3.339613, -0.0, 1.01321], [10.795105, 1.526, 1.01321], [13.228532, -0.0, 1.014491], [5.77304, 1.526, 1.014491], [8.312776, -0.0, 1.223932], [15.768269, 1.526, 1.223932], [10.046093, -0.0, 3.435327], [2.590601, 1.526, 3.435327], [5.130337, -0.0, 3.644768], [12.585829, 1.526, 3.644768], [15.019256, -0.0, 3.646049], [7.563764, 1.526, 3.646049], [5.093203, -0.0, 0.014722], [12.548696, 1.526, 0.014722], [13.265666, -0.0, 4.644537], [5.810174, 1.526, 4.644537], [14.899636, -0.0, 1.779972], [7.444143, 1.526, 1.779972], [3.459234, 0.0, 2.879288], [10.914726, 1.526, 2.879288]]}}], "superlattice": {"thicknesses_A": {"β-Al₁.₂₅In₀.₅Ga₀.₂₅O₃": 14.1, "β-Ga₂O₃": 14.0}, "atoms_held": [1, 4, 7, 10, 13, 16, 19, 22, 25, 28, 31, 34, 37, 40, 43, 46, 49, 52, 55, 58, 61, 64, 67, 70, 73, 76, 79, 82, 85, 88, 91, 94, 97, 100, 103, 106, 109, 112, 115, 118], "structure_before_relaxing_A": {"symbols": ["O", "O", "O", "O", "O", "O", "O", "O", "O", "O", "O", "O", "O", "O", "O", "O", "O", "O", "O", "O", "O", "O", "O", "O", "O", "O", "O", "O", "O", "O", "O", "O", "O", "O", "O", "O", "In", "In", "In", "Al", "Al", "Al", "In", "In", "In", "Al", "Al", "Al", "Al", "Al", "Al", "Al", "Al", "Al", "Al", "Al", "Al", "Ga", "Ga", "Ga", "O", "O", "O", "O", "O", "O", "O", "O", "O", "O", "O", "O", "O", "O", "O", "O", "O", "O", "O", "O", "O", "O", "O", "O", "O", "O", "O", "O", "O", "O", "O", "O", "O", "O", "O", "O", "Ga", "Ga", "Ga", "Ga", "Ga", "Ga", "Ga", "Ga", "Ga", "Ga", "Ga", "Ga", "Ga", "Ga", "Ga", "Ga", "Ga", "Ga", "Ga", "Ga", "Ga", "Ga", "Ga", "Ga"], "cell": [[14.910985, 0.0, 0.0], [0.0, 3.052, 0.0], [5.803235, 0.0, 28.034718]], "positions": [[3.126755, 0.0, 1.108468], [6.583611, 0.0, 5.794115], [10.040467, 0.0, 10.479762], [11.070733, 1.526, 1.001926], [14.527589, 1.526, 5.687573], [3.07346, 1.526, 10.37322], [13.401462, 0.0, 0.90002], [1.947333, 0.0, 5.585667], [5.404189, 0.0, 10.271314], [5.794577, 1.526, 1.159229], [9.251433, 1.526, 5.844876], [12.708289, 1.526, 10.530523], [8.168546, 0.0, 1.376887], [11.625402, 0.0, 6.062534], [15.082258, 0.0, 10.748181], [0.799243, 1.526, 1.257693], [4.256099, 1.526, 5.94334], [7.712955, 1.526, 10.628987], [10.119675, 0.0, 3.342944], [13.576531, 0.0, 8.028591], [17.033387, 0.0, 12.714238], [2.660441, 1.526, 3.415926], [6.117297, 1.526, 8.101573], [9.574153, 1.526, 12.78722], [4.964763, 0.0, 3.773233], [8.421619, 0.0, 8.45888], [11.878475, 0.0, 13.144527], [12.658257, 1.526, 3.522263], [16.115113, 1.526, 8.20791], [4.660984, 1.526, 12.893557], [15.244, 0.0, 3.572921], [3.789871, 0.0, 8.258568], [7.246727, 0.0, 12.944215], [7.301443, 1.526, 3.64261], [10.758299, 1.526, 8.328257], [14.215155, 1.526, 13.013904], [4.990785, 0.0, 0.010569], [8.447641, 0.0, 4.696216], [11.904497, 0.0, 9.381863], [18.537498, 1.526, 27.986761], [1.280134, 1.526, 4.63769], [4.73699, 1.526, 9.323337], [13.363039, 0.0, 4.719857], [16.819895, 0.0, 9.405504], [5.365766, 0.0, 14.091151], [5.632019, 1.526, 4.708477], [9.088875, 1.526, 9.394124], [12.545731, 1.526, 14.079771], [14.962989, 0.0, 1.774624], [3.50886, 0.0, 6.460271], [6.965716, 0.0, 11.145918], [7.370699, 1.526, 1.864458], [10.827555, 1.526, 6.550105], [14.284411, 1.526, 11.235752], [3.399524, 0.0, 2.909567], [6.85638, 0.0, 7.595214], [10.313236, 0.0, 12.280861], [11.004213, 1.526, 2.842759], [14.461069, 1.526, 7.528406], [3.00694, 1.526, 12.214053], [13.710181, 0.0, 15.070151], [17.158065, 0.0, 19.72941], [5.694964, 0.0, 24.388669], [6.254688, 1.526, 15.070151], [9.702572, 1.526, 19.72941], [13.150456, 1.526, 24.388669], [8.688115, 0.0, 15.071432], [12.135999, 0.0, 19.730691], [15.583883, 0.0, 24.38995], [16.143608, 1.526, 15.071432], [4.680507, 1.526, 19.730691], [8.128391, 1.526, 24.38995], [3.772359, 0.0, 15.280873], [7.220243, 0.0, 19.940132], [10.668127, 0.0, 24.599391], [11.227852, 1.526, 15.280873], [14.675736, 1.526, 19.940132], [18.12362, 1.526, 24.599391], [5.505676, 0.0, 17.492268], [8.95356, 0.0, 22.151527], [12.401444, 0.0, 26.810786], [12.961169, 1.526, 17.492268], [16.409053, 1.526, 22.151527], [19.856937, 1.526, 26.810786], [15.500905, 0.0, 17.701709], [18.948789, 0.0, 22.360968], [7.485688, 0.0, 27.020227], [8.045412, 1.526, 17.701709], [11.493296, 1.526, 22.360968], [14.94118, 1.526, 27.020227], [10.478839, 0.0, 17.70299], [13.926723, 0.0, 22.362249], [17.374607, 0.0, 27.021508], [17.934332, 1.526, 17.70299], [6.471231, 1.526, 22.362249], [9.919115, 1.526, 27.021508], [15.463771, 0.0, 14.071663], [4.00067, 0.0, 18.730922], [7.448554, 0.0, 23.390181], [8.008279, 1.526, 14.071663], [11.456163, 1.526, 18.730922], [14.904047, 1.526, 23.390181], [8.725249, 0.0, 18.701478], [12.173133, 0.0, 23.360737], [15.621017, 0.0, 28.019996], [16.180742, 1.526, 18.701478], [19.628626, 1.526, 23.360737], [8.165525, 1.526, 28.019996], [10.359219, 0.0, 15.836913], [13.807103, 0.0, 20.496172], [17.254987, 0.0, 25.155431], [17.814711, 1.526, 15.836913], [6.35161, 1.526, 20.496172], [9.799494, 1.526, 25.155431], [13.829802, 0.0, 16.936229], [17.277686, 0.0, 21.595488], [5.814585, 0.0, 26.254747], [6.374309, 1.526, 16.936229], [9.822193, 1.526, 21.595488], [13.270077, 1.526, 26.254747]]}, "structure_after_relaxing_A": {"symbols": ["O", "O", "O", "O", "O", "O", "O", "O", "O", "O", "O", "O", "O", "O", "O", "O", "O", "O", "O", "O", "O", "O", "O", "O", "O", "O", "O", "O", "O", "O", "O", "O", "O", "O", "O", "O", "In", "In", "In", "Al", "Al", "Al", "In", "In", "In", "Al", "Al", "Al", "Al", "Al", "Al", "Al", "Al", "Al", "Al", "Al", "Al", "Ga", "Ga", "Ga", "O", "O", "O", "O", "O", "O", "O", "O", "O", "O", "O", "O", "O", "O", "O", "O", "O", "O", "O", "O", "O", "O", "O", "O", "O", "O", "O", "O", "O", "O", "O", "O", "O", "O", "O", "O", "Ga", "Ga", "Ga", "Ga", "Ga", "Ga", "Ga", "Ga", "Ga", "Ga", "Ga", "Ga", "Ga", "Ga", "Ga", "Ga", "Ga", "Ga", "Ga", "Ga", "Ga", "Ga", "Ga", "Ga"], "cell": [[14.910985, 0.0, 0.0], [0.0, 3.052, 0.0], [5.803235, 0.0, 28.034718]], "positions": [[3.215698, 0.0, 1.15379], [6.583611, 0.0, 5.794115], [10.042542, -0.0, 10.467227], [10.904175, 1.526, 0.971689], [14.527589, 1.526, 5.687573], [3.036827, 1.526, 10.421005], [13.305512, -0.0, 0.964578], [1.947333, 0.0, 5.585667], [5.392051, -0.0, 10.253789], [5.922894, 1.526, 1.16406], [9.251433, 1.526, 5.844876], [12.714296, 1.526, 10.547983], [8.34731, 0.0, 1.328916], [11.625402, 0.0, 6.062534], [15.075382, -0.0, 10.710963], [0.727233, 1.526, 1.276841], [4.256099, 1.526, 5.94334], [7.711916, 1.526, 10.630314], [10.151091, 0.0, 3.401723], [13.576531, 0.0, 8.028591], [16.868425, -0.0, 12.787732], [2.662639, 1.526, 3.421224], [6.117297, 1.526, 8.101573], [9.630726, 1.526, 12.772456], [4.98177, 0.0, 3.790713], [8.421619, 0.0, 8.45888], [11.950503, 0.0, 13.077103], [12.652234, 1.526, 3.492565], [16.115113, 1.526, 8.20791], [4.558181, 1.526, 12.885885], [15.239249, 0.0, 3.585343], [3.789871, 0.0, 8.258568], [7.167525, -0.0, 12.911934], [7.343125, 1.526, 3.606727], [10.758299, 1.526, 8.328257], [14.341454, 1.526, 13.020299], [5.098135, 0.0, 0.030054], [8.447641, 0.0, 4.696216], [11.918343, 0.0, 9.379942], [18.417159, 1.526, 28.068534], [1.280134, 1.526, 4.63769], [4.721128, 1.526, 9.325017], [13.342753, -0.0, 4.713391], [16.819895, 0.0, 9.405504], [5.299984, -0.0, 14.076382], [5.650786, 1.526, 4.708361], [9.088875, 1.526, 9.394124], [12.648458, 1.526, 13.991128], [14.893231, -0.0, 1.806122], [3.50886, 0.0, 6.460271], [6.946216, -0.0, 11.108812], [7.525069, 1.526, 1.817259], [10.827555, 1.526, 6.550105], [14.310994, 1.526, 11.233293], [3.419931, 0.0, 2.951965], [6.85638, 0.0, 7.595214], [10.36434, 0.0, 12.250338], [10.976508, 1.526, 2.818118], [14.461069, 1.526, 7.528406], [2.868058, 1.526, 12.279166], [13.603767, -0.0, 15.018949], [17.158065, 0.0, 19.72941], [5.687429, 0.0, 24.399003], [6.414977, 1.526, 15.119017], [9.702572, 1.526, 19.72941], [13.168686, 1.526, 24.352408], [8.780301, 0.0, 14.995482], [12.135999, 0.0, 19.730691], [15.584334, 0.0, 24.41634], [16.009382, 1.526, 15.044116], [4.680507, 1.526, 19.730691], [8.112858, 1.526, 24.377502], [3.577888, -0.0, 15.32683], [7.220243, 0.0, 19.940132], [10.67144, 0.0, 24.621279], [11.290433, 1.526, 15.268506], [14.675736, 1.526, 19.940132], [18.110473, 1.526, 24.585107], [5.494314, -0.0, 17.465294], [8.95356, 0.0, 22.151527], [12.560529, 0.0, 26.738518], [12.972529, 1.526, 17.495059], [16.409053, 1.526, 22.151527], [19.791614, 1.526, 26.812098], [15.497134, -0.0, 17.670473], [18.948789, 0.0, 22.360968], [7.39989, -0.0, 27.097132], [8.067166, 1.526, 17.722557], [11.493296, 1.526, 22.360968], [15.023991, 1.526, 27.057012], [10.489182, 0.0, 17.692379], [13.926723, 0.0, 22.362249], [17.457666, 0.0, 27.052752], [17.912043, 1.526, 17.730189], [6.471231, 1.526, 22.362249], [9.776043, 1.526, 27.000187], [15.336575, -0.0, 14.044924], [4.00067, 0.0, 18.730922], [7.434116, -0.0, 23.390247], [8.127761, 1.526, 13.97956], [11.456163, 1.526, 18.730922], [14.916975, 1.526, 23.384128], [8.745972, 0.0, 18.711087], [12.173133, 0.0, 23.360737], [15.693267, 0.0, 28.045572], [16.165438, 1.526, 18.707752], [19.628626, 1.526, 23.360737], [8.051449, 1.526, 28.115137], [10.419711, 0.0, 15.814276], [13.807103, 0.0, 20.496172], [17.269396, 0.0, 25.192706], [17.639634, 1.526, 15.888], [6.35161, 1.526, 20.496172], [9.773064, 1.526, 25.141382], [13.813613, -0.0, 16.886377], [17.277686, 0.0, 21.595488], [5.759718, -0.0, 26.277905], [6.406583, 1.526, 16.975946], [9.822193, 1.526, 21.595488], [13.405567, 1.526, 26.196832]]}}, "run_times": ["r²SCAN relaxation of a strained layer in the DFT code, 2 runs (20 atoms): 27 to 60 s each on 16 vCPUs (Intel Xeon).", "r²SCAN bands and permittivity of a strained layer in the DFT code, 2 runs (20 atoms): 42 to 72 s each on 16 vCPUs (AMD EPYC, Intel Xeon).", "r²SCAN, HSE06, dielectric-dependent hybrid and spin–orbit levels of a strained layer in the DFT code, 2 runs (20 atoms): 50 to 51 s each on 16 vCPUs (AMD EPYC, Intel Xeon).", "r²SCAN relaxation of the superlattice (120 atoms): 118 s on 16 vCPUs (Intel Xeon)."]}